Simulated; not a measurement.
{"formula": "Mo2N", "space_group": "I4_1/amd", "property": "the elastic constants, and the bulk, shear and Young's moduli", "method": {"name": "small strains, starting from the crystal as relaxed in rev-vdW-DF2", "program": "VASP 6.6.1", "run_in": "rev-vdW-DF2", "as_run": ["VASP strained the relaxed crystal, in rev-vdW-DF2."], "in_general": "The cell is strained slightly along each independent direction, its atoms are relaxed, and the elastic constants are read from the stresses, in the ground state's own method and magnetic order. The moduli are Hill's means for a dense polycrystal at 0 K. They say how a perfect crystal gives at first, and nothing of when it yields or breaks. Our DFT code, VASP or ABINIT gives the forces and stresses, and our own scripts fit the constants to them. Outside our DFT code they also relax the atoms, and they correct VASP's stress for its cutoff."}, "notes": ["VASP strained the relaxed crystal, in rev-vdW-DF2."], "caution": "Some of these results are doubtful; see the notes after them.", "structure": {"origin_choice": 2, "cell": {"a": 4.242, "c": 7.98}, "sites": [["Mo", "8e", 0, 0.25, 0.1372], ["N", "4a", 0, 0.75, 0.125]], "relaxed_in": "rev-vdW-DF2", "starting_structure": "a measured one from the Crystallography Open Database"}, "values": {"bulk_modulus_in_GPa": 310, "shear_modulus_in_GPa": 99, "Young's_modulus_in_GPa": 269}, "notes_on_the_results": {"notes": ["Elastic constants in GPa (atoms relaxed under strains of about 2%, x along a and y in the plane of a and b): C₁₁ = 568, C₁₂ = 150, C₁₃ = 241, C₃₃ = 401, C₄₄ = 55.2, C₆₆ = 152.", "A polycrystal, by Hill's mean: bulk modulus 310 GPa, shear modulus 99.2 GPa, Young's modulus 269 GPa, Poisson's ratio 0.36.", "The constants are rough, as the different strains' results disagree by up to 44 GPa.", "A strain moves atoms by up to 0.07 Å, so a constant may depend on the strain's size."], "on_the_method": {"caveats": ["The constants are rough, as the different strains' results disagree by up to 44 GPa."]}}, "run_times": {"this_calculation": ["The learned potential PET-OMat, finite-difference Hessian to precondition DFT's relaxation, 5 runs (6 atoms): 11 to 13 s each on 4 vCPUs, summing to 59 s.", "VASP, rev-vdW-DF2 relaxation in a fixed cell for the elastic constants, 5 runs (6 atoms, 16×16×16 k-mesh): from 5.7 min (3 steps) to 2.0 h (11 steps) on 16 vCPUs (AMD EPYC), summing to 3.6 h.", "VASP, rev-vdW-DF2 single point for the elastic constants (6 atoms, 16×16×16 k-mesh): 2.5 min on 16 vCPUs (AMD EPYC).", "Together these used 59 vCPU-hours."]}}